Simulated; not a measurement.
{"formula": "ZnIn2SnO6", "space_group": "R3", "property": "elastic stiffness", "method": {"name": "r²SCAN, from the stresses under strains of about 1% with the atoms relaxed, at 0 K", "program": "dft", "known_error": "In our tests of r²SCAN on semiconductors and insulators without moments, the bulk modulus was typically 6% from the measured one (167 crystals), and the shear modulus 4%, mostly too high (57)."}, "notes": ["The constants are the independent ones, in Voigt's notation, with x along a and y in the plane of a and b.", "The first three moduli are a polycrystal's, as Hill's means of Reuss's and Voigt's bounds, and they give the sound speeds and the Debye temperature. The hydrostatic bulk modulus is a single crystal's, in the limit of zero pressure. The minimum conductivity is Cahill's estimate of what vibrations alone would carry in the same solid fully disordered, at high temperature, and isn't the crystal's.", "An elastically stable crystal can still have unstable vibrations.", "The values leave out spin–orbit coupling.", "The remaining notes are on the crystal's structure and ground state.", "The gap of an oxide of Zn, Cd, In or tetravalent Sn in r²SCAN is often half the real one."], "structure": {"cell": {"a": 5.398, "c": 14.326}, "sites": [["Zn", "3a", 0, 0, 0], ["In", "3a", 0, 0, 0.2199], ["In", "3a", 0, 0, 0.7235], ["Sn", "3a", 0, 0, 0.5121], ["O", "9b", 0.012, 0.7118, 0.6112], ["O", "9b", 0.0198, 0.3137, 0.1135]], "relaxed_in": "r²SCAN", "starting_structure": "a calculated one from the Alexandria database"}, "values": {"bulk_modulus_GPa": 166, "shear_modulus_GPa": 62.3, "young_modulus_GPa": 166, "poisson_ratio": 0.33, "elastically_stable": true, "elastic_constants_GPa": {"C11": 293, "C12": 152, "C13": 104, "C33": 221, "C44": 53.8, "C14": 15.7, "C15": -6.9}, "density_g_per_cm3": 7.02, "hydrostatic_bulk_modulus_GPa": 163, "bulk_modulus_bounds_GPa": [163, 170], "shear_modulus_bounds_GPa": [59.2, 65.3], "universal_anisotropy_index": 0.56, "bulk_over_shear_modulus": 2.67, "young_moduli_along_x_y_z_GPa": [189, 189, 172], "linear_compressibilities_along_x_y_z_per_TPa": [1.52, 1.52, 3.09], "longitudinal_sound_speed_km_per_s": 5.96, "transverse_sound_speed_km_per_s": 2.98, "mean_sound_speed_km_per_s": 3.34, "debye_temperature_K": 434, "minimum_lattice_thermal_conductivity_W_per_m_K": 1.3}, "ground_state": {"method": "r²SCAN", "program": "dft", "energy_above_hull_meV_per_atom": 40, "magnetic_order": "none"}, "run_times": {"this_property": ["r²SCAN relaxation in a fixed cell for the elastic constants, 5 runs (10 atoms, 162 k-points): from 29 s (4 steps) to 51 s (5 steps) on 4 vCPUs, summing to 3.2 min."]}}